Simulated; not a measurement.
{"formula": "Rb2K4Co2O5", "space_group": "P4_2/mnm", "property": "magnetic ordering temperature, exchange couplings and magnons", "method": {"name": "r²SCAN linear response, with a classical Monte Carlo", "program": "The DFT code and UppASD 6.0.2", "known_error": "On insulators it came within a fifth of the measured ordering temperature for 10 of 16 in our first test, but within a quarter for only 3 of 11 in a second, where it gave 0.5 to 5 times the measured one."}, "notes": ["The spins are turned slightly, with all the electrons free to relax, and the energy is mapped on E = −Σ J e·e over pairs of unit vectors, so a positive J favours parallel spins.", "The response is on a k-mesh of 75 points, with 272 empty bands and a smearing of 0.05 eV.", "The response leaves out the U with which the crystal was relaxed.", "The Curie–Weiss temperature is much rougher than an ordering temperature, and can have the wrong sign where couplings compete.", "A coupling's neighbours are the number of such pairs that an atom of its first site has, on average.", "With the same couplings, quantum spins S would have mean-field and Curie–Weiss temperatures (S + 1)/S times as large as these classical ones.", "An element's sites are numbered as they come in the structure.", "The remaining notes are on the crystal's structure and ground state.", "In our tests on oxides, the gap in r²SCAN with a U missed measured ones by 0.5 eV on average, and was about as often too wide as too narrow.", "r²SCAN+U can choose the wrong magnetic order, or give one to a crystal that really has none."], "caution": "Some of these results are doubtful; see the notes after them.", "structure": {"cell": {"a": 6.684, "c": 11.768}, "sites": [["Rb", "4f", 0.3147, 0.3147, 0], ["K", "4d", 0, 0.5, 0.25], ["K", "4e", 0, 0, 0.221], ["Co", "4g", 0.2043, 0.7957, 0], ["O", "2a", 0, 0, 0], ["O", "8j", 0.2167, 0.2167, 0.3589]], "relaxed_in": "r²SCAN+U (U = 2.3 eV on Co)", "starting_structure": "a calculated one from the Materials Project"}, "values": {"neel_temperature_K": 17, "mean_field_temperature_K": 315, "curie_weiss_temperature_K": -323, "model_keeps_the_order": true, "magnon_bandwidth_meV": 24, "mean_spins_with_what_they_induce_μB": {"Co": 2.88}, "chief_couplings": [{"pair": "Co–Co", "distance_Å": 3.86, "neighbours": 1, "spins": "opposed", "J_meV": -76.6}, {"pair": "Co–Co", "distance_Å": 4.8, "neighbours": 2, "spins": "opposed", "J_meV": -2.6}, {"pair": "Co–Co", "distance_Å": 6.68, "neighbours": 4, "spins": "parallel", "J_meV": -0.26}, {"pair": "Co–Co", "distance_Å": 6.79, "neighbours": 8, "spins": "half opposed", "J_meV": -0.02}]}, "ground_state": {"method": "r²SCAN+U", "program": "dft", "energy_above_hull_meV_per_atom": 0, "magnetic_order": "antiferromagnetic"}, "notes_on_the_results": {"notes": ["In this calculation it is an insulator. The moment on O2 (0.19 μB) counts as induced, and not as a spin.", "All of one atom's couplings add up to: Co +81.3 meV. In such a sum each counts as positive where it favours this order. The model fades them out between 7 and 14 Å, and each sum is of the faded ones, though the chief couplings are given whole. In the model, parallel spins lie 82 meV per spin above this order, with the structure held.", "This order isn't quite stable in the model, but cooling it in UppASD finds nothing that is lower by a thousandth of its energy.", "In one direction its order has next to no stiffness, since its layers or chains are hardly coupled or since couplings cancel, and a lone layer or chain of such spins never quite orders. So the Monte Carlo's figure is only an estimate: the temperature at which the order spreads across the finite sample that was simulated, or across one of its layers. Whether and where the real crystal orders would depend on its anisotropy and on quantum fluctuations, which are left out.", "The magnons are from linear spin-wave theory without anisotropy, and a softer mode lies below the long waves, so no speed is given for them."]}, "run_times": {"this_property": ["r²SCAN single point (26 atoms, 36 k-points, spin-polarised, light settings): 29 s on 16 vCPUs (AMD EPYC).", "r²SCAN single point with exchange couplings (26 atoms, 75 k-points, spin-polarised): 13 min on 16 vCPUs (AMD EPYC).", "UppASD, classical Heisenberg Monte Carlo temperature scan with the model's ground state and spin waves (4 spins and 182 couplings per cell, supercells of some thousands of spins): 63 s on 16 vCPUs (Intel Xeon).", "Together these used 3.8 vCPU-hours."]}}